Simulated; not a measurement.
{"material": "amorphous In₅₀Ga₃₀Ge₂₀ oxide", "nominal_atomic_percent": {"Ga": 11.54, "Ge": 7.69, "In": 19.23, "O": 61.54}, "how_its_cells_were_made": "The learned potential PET-MAD-S 1.6 cooled 6 melts of about 100 atoms (starting temperature 3300 to 4000 K) at 73 to 88 K/ps, with its pressure corrected to DFT's, to 45% of their starting temperature, and then to 300 K in a few ps. VASP, in r²SCAN+rVV10 without spin, then relaxed each glass's atoms and volume at 0 K. Springs kept the hot anions from pairing. So fast a quench leaves more disorder than a real glass has, and the composition may really crystallise or unmix.", "cell": "Number 2 of 6. One cell's values scatter about the glass's.", "atoms_in_the_cell": {"Ga": 12, "Ge": 7, "In": 20, "O": 62}, "structure": {"method": "A learned potential's quench, last relaxed in r²SCAN+rVV10 by our DFT code.", "cubic_cell_side_angstrom": 10.831, "positions_angstrom": {"Ga": [[10.3, 5.72, 0.4], [9.6, 10.34, 6.51], [5.05, 0.67, 5.99], [9.7, 7.57, 4.56], [10.63, 9.02, 1.15], [1.39, 7.86, 3.16], [7.68, 3.62, 10.44], [1.38, 1.65, 9.86], [9.55, 6.29, 7.38], [9.46, 10.8, 9.67], [5.47, 5.94, 2.17], [0.53, 8.26, 9.02]], "Ge": [[4.04, 6.05, 7.07], [8.09, 7.54, 2.01], [4.43, 4.6, 10.17], [9.93, 4.07, 2.99], [4.15, 1.15, 10.72], [0.52, 1.27, 2.01], [4.58, 3.71, 4.26]], "In": [[7.39, 5.43, 5.06], [4.39, 8.34, 4.34], [3.15, 2.83, 7.19], [6.44, 8.17, 7.37], [3.6, 0.85, 3.34], [3.13, 7.37, 0.84], [1.32, 4.99, 5.47], [6.76, 0.66, 8.29], [6.28, 3.86, 7.7], [9.75, 2.88, 7.6], [8.27, 1.19, 1.62], [6.21, 9.6, 0.37], [1.68, 8.36, 6.19], [7.46, 6.64, 9.92], [1.02, 1.2, 5.47], [2.23, 4.28, 1.87], [7.8, 2.13, 4.99], [3.92, 9.33, 8.88], [1.41, 5.04, 9.14], [7.18, 9.8, 4.32]], "O": [[8.48, 3.85, 3.91], [4.72, 7.28, 8.18], [7.77, 2.59, 8.85], [9.32, 6.03, 5.58], [2.12, 8.68, 8.22], [8.63, 10.42, 8.07], [2.84, 0.47, 9.71], [1.01, 3.06, 6.36], [10.25, 0.02, 1.5], [9.23, 7.7, 0.67], [6.98, 0.49, 6.08], [7.3, 2.9, 1.15], [5.19, 10.04, 7.39], [3.49, 7.16, 5.76], [10.38, 8.37, 2.98], [10.72, 9.56, 10.12], [9.67, 1.38, 6.02], [2.18, 6.3, 2.42], [10.47, 1.5, 9.26], [9.75, 5.55, 2.13], [3.16, 5.85, 10.11], [3.5, 3.02, 3.03], [5.48, 0.31, 9.91], [6.88, 8.56, 9.49], [8.83, 5.07, 10.27], [5.17, 2.01, 7.45], [4.33, 8.76, 10.78], [5.7, 4.98, 3.72], [0.75, 4.04, 3.63], [10.54, 7.84, 7.44], [5.7, 5.44, 6.39], [7.99, 0.1, 10.73], [3.44, 4.25, 5.5], [4.46, 0.52, 1.48], [0.75, 6.98, 4.84], [6.28, 8.16, 5.3], [4.23, 2.85, 10.41], [4.99, 10.45, 4.31], [5.58, 2.37, 4.72], [2.2, 5.73, 7.29], [7.27, 9.14, 2.14], [4.38, 4.88, 1.17], [7.81, 6.57, 7.86], [10.42, 4.8, 7.98], [7.92, 3.7, 6.44], [8.93, 9.11, 5.34], [1.6, 8.7, 1.41], [4.67, 7.55, 2.45], [0.82, 4.4, 0.35], [4.24, 4.47, 8.24], [8.06, 7.03, 3.65], [3.2, 1.2, 5.7], [1.95, 3.03, 8.86], [0.5, 6.76, 10.06], [0.61, 10.23, 6.36], [7.98, 0.69, 3.53], [6.22, 4.78, 9.81], [1.7, 1.86, 0.88], [6.93, 6.48, 1.18], [10.04, 2.48, 2.14], [1.44, 0.93, 3.44], [2.41, 9.06, 4.21]]}}, "density": {"method": "The volume that VASP's r²SCAN+rVV10 gave after the learned potential's quench.", "known_error": "It was 4% from the measured density (root mean square) in 45 oxide glasses and dense films.", "g_per_cm3": 6.06}, "thermal_conductivity": {"method": "Calculated by the harmonic theory of Allen and Feldman, in r²SCAN+rVV10 without spin, by our plane-wave PAW DFT code. That relaxed the cell's atoms again at its volume, to 0.003 eV/Å, and found its force constants by perturbation theory, at 500 eV and Γ. They were interpolated to 4×4×4 wavevectors, with the long-ranged forces of the Born charges. A mode's diffusivity sums its couplings to the others by the heat flux, and we gave that sum's delta function a Gaussian's standard deviation of 1 meV, which is four spacings of the lower half of the modes. The modes have Bose–Einstein statistics, and the structure is frozen at every temperature. Anharmonicity, the long free paths of sound waves, any electrons' heat and a film's interfaces are left out.", "known_error": "It usually reads low, and it failed its check on films. For about 55 bulk oxide glasses at room temperature, it gave a median 0.8 of the measured value, and 0.65 to 1.1 for eight in ten. About a quarter of those were measured as diffusivities, which we multiplied by our own heat capacities. For 19 oxide and nitride films the median was 0.8 too, but that range was 0.5 to 1.6, and it predicted the changes between one laboratory's films no better than assuming none. In–Zn and In–Ga–Zn oxides read 0.45 to 0.75, and no oxide of Hf or Zr could be checked. Other temperatures are nearly unchecked, and the cold values can be much lower still, as Si₃N₄'s was at 100 K.", "at_300_k_w_per_m_k": 0.787, "along_x_y_and_z_at_300_k_w_per_m_k": [0.804, 0.725, 0.831], "by_temperature_w_per_m_k": {"100 K": 0.461, "150 K": 0.597, "200 K": 0.686, "250 K": 0.745, "300 K": 0.787, "400 K": 0.837, "500 K": 0.865, "600 K": 0.881}}, "dielectric_response": {"method": "Perturbation theory in r²SCAN+rVV10 by our DFT code, on a shifted 2×2×2 mesh, with the ions' part from the harmonic modes at Γ. One soft mode can dominate that part in a cell.", "known_error": "These weren't themselves checked against measurements. In 356 oxide cells both constants were a median 2% above those of a method in VASP, whose static constant erred by about 25% against measured oxides. That one was 1.6 to 1.8 times too high for five of nine films with much La or Zr, and only 0.4 to 0.6 of the four highest measured constants, those of Nb₂O₅, SrTa₂O₆, LaLuO₃ and a bismuth borate.", "electronic_dielectric_constant": 4.01, "static_dielectric_constant": 14.3, "mean_born_charges_e": {"Ga": 2.96, "Ge": 3.56, "In": 3.31, "O": -2.04}}, "run_times": ["r²SCAN+rVV10 relaxation, perturbation theory with a field and Allen–Feldman sums in our DFT code (101 atoms): 594 s on 16 vCPUs (AMD EPYC)."]}